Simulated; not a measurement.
{"formula": "K4Si23", "space_group": "Pm-3n", "property": "the elastic constants, and the bulk, shear and Young's moduli, in HSE06+D3", "method": {"name": "small strains in HSE06, starting from the crystal as relaxed in HSE06+D3", "program": "dft", "run_in": "HSE06+D3", "as_run": ["The DFT code strained the relaxed crystal in HSE06+D3. Its stresses are corrected for a coarse k-mesh by runs of r²SCAN+rVV10. r²SCAN+rVV10 has next to no gap there, so a second coarse mesh checks that correction."], "in_general": "The crystal is relaxed in HSE06, with D3 dispersion if its ground state is in HSE06+D3 or has layers, chains or molecules, and strained slightly along each independent direction, in its magnetic order. Each cell's atoms are relaxed on a coarse k-mesh, and r²SCAN's change of stress on a fine one corrects for that, except in magnetic, correlated or nearly gapless insulators. The moduli are Hill's means at 0 K. The DFT code relaxes the crystal and each strained cell's atoms, and gives the stresses. Our own scripts combine them and fit the constants.", "caveats": ["Those differ slightly, which adds to the error of any difference between the runs, and can by itself fail a check."]}, "notes": ["The DFT code strained the relaxed crystal in HSE06+D3. Its stresses are corrected for a coarse k-mesh by runs of r²SCAN+rVV10. r²SCAN+rVV10 has next to no gap there, so a second coarse mesh checks that correction."], "structure": {"cell": {"a": 10.151}, "sites": [["K", "2a", 0, 0, 0], ["K", "6c", 0.25, 0, 0.5], ["Si", "6d", 0.25, 0.5, 0], ["Si", "16i", 0.1848, 0.1848, 0.1848], ["Si", "24k", 0, 0.118, 0.3072]], "relaxed_in": "HSE06+D3", "starting_structure": "a calculated one from the Materials Project"}, "values": {"bulk_modulus_in_HSE06+D3_in_GPa": 90, "shear_modulus_in_HSE06+D3_in_GPa": 62, "Young's_modulus_in_HSE06+D3_in_GPa": 151}, "notes_on_the_results": {"notes": ["Elastic constants in GPa (atoms relaxed under strains of about 2%): C₁₁ = 159, C₁₂ = 55.4, C₄₄ = 69.1.", "A polycrystal, by Hill's mean: bulk modulus 90.0 GPa, shear modulus 61.6 GPa, Young's modulus 151 GPa, Poisson's ratio 0.22.", "With 8 k-points on the coarse mesh in place of 4, the bulk and shear moduli are 89.9 and 61.5 GPa, and single strains' stiffnesses move by up to 1%.", "Held at HSE06+D3's lattice and not its own, and with its atoms relaxed, r²SCAN+rVV10 gives a bulk modulus of 97.4 GPa and a shear modulus of 61.6 GPa."], "on_the_method": {"caveats": ["With 8 k-points on the coarse mesh in place of 4, the bulk and shear moduli are 89.9 and 61.5 GPa, and single strains' stiffnesses move by up to 1%."]}}, "run_times": {"this_calculation": ["r²SCAN+rVV10 relaxation in a fixed cell for the elastic constants, 3 runs (54 atoms, 6×6×6 k-mesh): from 1.9 min (3 steps) to 8.1 min (5 steps) on 16 vCPUs (Intel Xeon), summing to 17 min.", "HSE06+D3 relaxation in a fixed cell for the elastic constants, 2 runs (54 atoms, 4 k-points): 6.2 min (4 steps) and 20 min (5 steps) on 16 vCPUs (Intel Xeon).", "r²SCAN+rVV10 single point for the elastic constants, 2 runs (54 atoms, 4 k-points): 13 s each on 4 vCPUs (Intel Xeon).", "r²SCAN+rVV10 single point for the elastic constants, 2 runs (54 atoms, 2×2×2 k-mesh): 14 to 27 s each on 16 vCPUs (Intel Xeon).", "r²SCAN+rVV10 single point for the elastic constants, 2 runs (54 atoms, 6×6×6 k-mesh): 72 s to 1.7 min each on 16 vCPUs (Intel Xeon).", "HSE06+D3 single point for the elastic constants, 2 runs (54 atoms, 2×2×2 k-mesh): 2.4 to 4.8 min each on 32 vCPUs.", "Together these used 16 vCPU-hours."]}}